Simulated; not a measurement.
{"formula": "Ag2HgSn2Br6", "space_group": "P-1", "property": "relaxed structure and formation energy", "method": {"name": "r²SCAN+rVV10", "program": "our DFT code"}, "notes": ["The values with spin–orbit coupling rest on a further run, with no atom moved. All the others leave it out. In our tests on six compounds, our DFT code and VASP differed by 0.01 eV per atom on average in the coupling's effect on the formation energy.", "The hull is built from a list of measured and predicted phases of these elements, in the same method. Most of those were relaxed by a learned potential and then loosely by DFT, which in a few left the potential's cell as it was.", "In our tests the cohesive energies of 22 transition metals missed by 0.4 eV per atom on average, and a compound carries its elements' errors in proportion.", "A label such as Br1 counts that element's sites, in the structure's order.", "Our list of phases has no other structure of this formula, so none was compared.", "r²SCAN+rVV10 puts Cu's and Ag's filled d levels too high, so such a compound's gap is typically 1 to 2 eV too narrow, and can close."], "caution": "Some of these results are doubtful; see the notes after them.", "structure": {"cell": {"a": 7.235, "b": 6.877, "c": 7.008, "alpha": 94.1, "beta": 70.97, "gamma": 77.99}, "sites": [["Ag", "2i", 0.0813, 0.7657, 0.6056], ["Hg", "1a", 0, 0, 0], ["Sn", "2i", 0.3311, 0.2971, 0.944], ["Br", "2i", 0.0229, 0.4242, 0.7364], ["Br", "2i", 0.3004, 0.9676, 0.3591], ["Br", "2i", 0.4646, 0.6104, 0.7753]], "relaxed_in": "r²SCAN+rVV10", "before_relaxation": {"source": "a calculated one from the Alexandria database", "space_group": "P-1", "cell": {"a": 7.283, "b": 7.517, "c": 7.631, "alpha": 85.48, "beta": 70.74, "gamma": 79.73}, "sites": [["Ag", "2i", 0.2438, 0.6247, 0.4752], ["Hg", "1a", 0, 0, 0], ["Sn", "2i", 0.298, 0.3109, 0.9719], ["Br", "2i", 0.0454, 0.4134, 0.7292], ["Br", "2i", 0.3933, 0.9014, 0.2881], ["Br", "2i", 0.4454, 0.6229, 0.7934]]}}, "values": {"formation_energy_eV_per_atom": -0.567, "energy_above_hull_meV_per_atom": 56, "cohesive_energy_eV_per_atom": 2.65, "band_gap_eV": 1.59, "gap_is_direct": false, "least_direct_gap_eV": 1.72, "density_g_per_cm3": 5.9, "volume_Å3_per_atom": 28.97, "magnetic_order": "none", "formation_energy_with_spin_orbit_eV_per_atom": -0.553, "band_gap_with_spin_orbit_eV": 1.54, "least_direct_gap_with_spin_orbit_eV": 1.67, "dimensions_of_bonding": 3, "is_polar": false, "nearest_neighbours_Å": {"Ag–Br": 2.63, "Sn–Br": 2.73, "Ag–Hg": 2.91}, "neighbours": {"Ag": "5 Br at 2.63 to 3.37 Å and 1 Hg at 2.91 Å [1 more Br at 3.79 Å]", "Hg": "2 Ag at 2.91 Å (180° apart) and 2 Sn at 3.41 Å", "Sn": "5 Br at 2.73 to 3.06 Å and 1 Hg at 3.41 Å", "Br1": "2 Ag at 2.65 and 3.03 Å and 2 Sn at 2.98 and 3.06 Å", "Br2": "2 Ag at 2.63 and 2.90 Å and 1 Sn at 2.94 Å", "Br3": "2 Sn at 2.73 and 2.93 Å (98° apart) and 1 Ag at 3.37 Å"}, "shortest_distances_of_other_pairs_Å": {"Ag–Sn": 3.69, "Ag–Ag": 3.77}, "lowest_mixture_of_other_formulas": [{"formula": "SnBr2", "space_group": "Pnma", "share_of_atoms": 0.545, "formation_energy_eV_per_atom": -0.832, "structure_is_from": "the Materials Project"}, {"formula": "AgBr", "space_group": "Fm-3m", "share_of_atoms": 0.182, "formation_energy_eV_per_atom": -0.436, "structure_is_from": "the Materials Project"}, {"formula": "HgBr", "space_group": "I4/mmm", "share_of_atoms": 0.182, "formation_energy_eV_per_atom": -0.492, "structure_is_from": "the Materials Project"}, {"formula": "Ag", "share_of_atoms": 0.091}], "energy_above_that_mixture_meV_per_atom": 56}, "notes_on_the_results": {"notes": ["DFT reaches this structure both by itself and after a learned potential has taken the relaxation's first steps. No distortion of lower symmetry was looked for, except any that an order of spins or orbitals brings, so the crystal may be unstable against one.", "The crystal's relaxation moved far from the starting structure.", "Through its 5 Br, Ag shares edges with 2 Ag and 1 Sn, and corners with 6 Sn. Through its 5 Br, Sn shares edges with 1 Ag and 2 Sn, and corners with 6 Ag. That count leaves out Hg.", "The formation energy is relative to fcc Ag, solid Hg, grey Sn and solid Br₂.", "No moments survive from a start with parallel spins.", "The band gap is indirect, from the zone-boundary point k = (0.5, 0.5, 0.5) to the zone-boundary point k = (0, 0, 0.5). The least direct gap lies at the zone-boundary point k = (0, 0, 0.5). Here k is in the reciprocal axes of the conventional cell."], "on_the_method": {"known_error": "On compounds with a large volume per atom in our tests, it missed measured formation enthalpies by 0.06 eV per atom and volumes by 1.7% on average. Its competing phases and elements may have used any of our builds. Put on one zero, their energies agreed within 0.13 meV per atom in nine of ten, but about one magnetic run in fifty ended in another state."}}, "run_times": {"relaxation_and_ground_state": ["The learned potential PET-MAD, first guess at the structure, which DFT may not use (11 atoms): 16 s on 4 vCPUs (AMD EPYC).", "Our DFT code, r²SCAN+rVV10 single point, 3 runs (11 atoms): from 4 s (36 k-points, spin-polarised) to 11 s (140 k-points) on 16 vCPUs, summing to 24 s.", "Our DFT code, r²SCAN+rVV10 single point (11 atoms, 3×3×3 k-mesh): 11 s on 4 vCPUs (Intel Xeon).", "Our DFT code, r²SCAN+rVV10 relaxation, 4 runs (11 atoms): from 10 s (3×3×3 k-mesh, 2 steps) to 26 s (36 k-points, 15 steps) on 16 vCPUs (Intel Xeon), summing to 74 s.", "Our DFT code, r²SCAN+rVV10 single point with band energies, 2 runs (11 atoms, 36 k-points): 7 s (bands at 140 k-points) and 11 s (bands at 60 k-points) on 16 vCPUs.", "Our DFT code, r²SCAN+rVV10 single point with band energies (11 atoms, 36 k-points, bands at 15 k-points): 20 s on 4 vCPUs (Intel Xeon).", "Our DFT code, r²SCAN+rVV10+SOC single point with band energies (11 atoms, 3×3×3 k-mesh, bands at 14 k-points): 11 s on 16 vCPUs (Intel Xeon).", "Together these used 37 vCPU-minutes."]}}